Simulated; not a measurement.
{"series": "Zn adatoms at steps of Al", "what_changes": "the step", "about": "These values are gathered from the members' own records, and the series may have further members that aren't given here. A pair of members is compared in the methods that have both. The methods disagree on it if two put it in opposite orders, each by more than any stated margin, and it's otherwise too close to tell if one is within that margin. Signs are counted likewise. A percentage is null where the mean size is within the margin. Agreement between methods doesn't show that they're right.", "quantities": [{"quantity": "barrier for hopping along the step's foot, in eV", "methods_and_checks": ["Plane-wave PAW in the DFT code. Sites and paths were searched on a learned potential that was corrected to each member's first method, and were converged in every semilocal one, while any hybrid's values are single points. The steps lie only four to six rows apart, and wider terraces weren't tried. That, the slab's thinness and its k-mesh can each move a small value by a large part of itself. A barrier for hopping is the highest saddle on the lowest route that was found from the adatom's lowest site to a copy of it, less that site's energy. Against 5 measured barriers along steps, r²SCAN+rVV10's median error is 35% (0.27 eV), and against 10 measured Ehrlich–Schwoebel barriers it is 0.15 eV (120% of their mean size), with 0.68 eV the worst. PBEsol's are 39% and 136%, and RPBE's 30% and 98%. Always guessing the median measured value would err by 18% and 0.05 eV (44%), so both miss our marks. It was noticed afterwards that one measured descent probably counts from a trap at the step's brink. Counted so, r²SCAN+rVV10's median error falls to 0.10 eV (85%), which still misses. Real steps have kinks, at which descent can be easier."], "members": [{"member": "a B step (with a triangular microfacet) of Al(111)", "r²SCAN+rVV10": 0.332, "PBEsol": 0.306, "RPBE": 0.223}, {"member": "a close-packed step of Al(100)", "r²SCAN+rVV10": 0.415, "PBEsol": 0.372, "RPBE": 0.281}, {"member": "an A step (with a square microfacet) of Al(111)", "r²SCAN+rVV10": 0.389, "PBEsol": 0.336, "RPBE": 0.262}], "agreement": {"margin": 0.02, "all methods": {"on_each_member's_sign": {"agree": 3, "disagree": 0}, "on_each_pair's_order": {"agree": 2, "disagree": 0, "too_close_to_tell": 1}}, "PBEsol against r²SCAN+rVV10": {"on_each_member's_sign": {"agree": 3, "disagree": 0}, "on_each_pair's_order": {"agree": 3, "disagree": 0}, "mean_difference": -0.0407, "mean_absolute_difference_as_percent_of_the_mean_size": 10.7, "mean_absolute_difference_in_changes_between_members_as_percent_of_their_mean_size": 32.5}, "RPBE against r²SCAN+rVV10": {"on_each_member's_sign": {"agree": 3, "disagree": 0}, "on_each_pair's_order": {"agree": 2, "disagree": 0, "too_close_to_tell": 1}, "mean_difference": -0.123, "mean_absolute_difference_as_percent_of_the_mean_size": 32.6, "mean_absolute_difference_in_changes_between_members_as_percent_of_their_mean_size": 30.1}}}, {"quantity": "Ehrlich–Schwoebel barrier, by a hop, in eV", "methods_and_checks": ["Plane-wave PAW in the DFT code. Sites and paths were searched on a learned potential that was corrected to each member's first method, and were converged in every semilocal one, while any hybrid's values are single points. The steps lie only four to six rows apart, and wider terraces weren't tried. That, the slab's thinness and its k-mesh can each move a small value by a large part of itself. An Ehrlich–Schwoebel barrier is the descent's saddle less that of the terrace's hop. Against 5 measured barriers along steps, r²SCAN+rVV10's median error is 35% (0.27 eV), and against 10 measured Ehrlich–Schwoebel barriers it is 0.15 eV (120% of their mean size), with 0.68 eV the worst. PBEsol's are 39% and 136%, and RPBE's 30% and 98%. Always guessing the median measured value would err by 18% and 0.05 eV (44%), so both miss our marks. It was noticed afterwards that one measured descent probably counts from a trap at the step's brink. Counted so, r²SCAN+rVV10's median error falls to 0.10 eV (85%), which still misses. Real steps have kinks, at which descent can be easier."], "members": [{"member": "a B step (with a triangular microfacet) of Al(111)", "r²SCAN+rVV10": 0.112, "PBEsol": 0.104, "RPBE": 0.065}, {"member": "a close-packed step of Al(100)", "r²SCAN+rVV10": 0.059, "PBEsol": 0.076, "RPBE": 0.01}, {"member": "an A step (with a square microfacet) of Al(111)", "r²SCAN+rVV10": 0.077, "PBEsol": 0.104, "RPBE": 0.034}], "agreement": {"margin": 0.02, "all methods": {"on_each_member's_sign": {"agree": 2, "disagree": 0, "too_close_to_tell": 1}, "on_each_pair's_order": {"agree": 1, "disagree": 0, "too_close_to_tell": 2}}, "PBEsol against r²SCAN+rVV10": {"on_each_member's_sign": {"agree": 3, "disagree": 0}, "on_each_pair's_order": {"agree": 1, "disagree": 0, "too_close_to_tell": 2}, "mean_difference": 0.012, "mean_absolute_difference_as_percent_of_the_mean_size": 21.0, "mean_absolute_difference_in_changes_between_members_as_percent_of_their_mean_size": 66.0}, "RPBE against r²SCAN+rVV10": {"on_each_member's_sign": {"agree": 2, "disagree": 0, "too_close_to_tell": 1}, "on_each_pair's_order": {"agree": 2, "disagree": 0, "too_close_to_tell": 1}, "mean_difference": -0.0463, "mean_absolute_difference_as_percent_of_the_mean_size": 56.0, "mean_absolute_difference_in_changes_between_members_as_percent_of_their_mean_size": 11.3}}}, {"quantity": "Ehrlich–Schwoebel barrier, by exchange, in eV", "methods_and_checks": ["Plane-wave PAW in the DFT code. Sites and paths were searched on a learned potential that was corrected to each member's first method, and were converged in every semilocal one, while any hybrid's values are single points. The steps lie only four to six rows apart, and wider terraces weren't tried. That, the slab's thinness and its k-mesh can each move a small value by a large part of itself. An Ehrlich–Schwoebel barrier is the descent's saddle less that of the terrace's hop. Against 5 measured barriers along steps, r²SCAN+rVV10's median error is 35% (0.27 eV), and against 10 measured Ehrlich–Schwoebel barriers it is 0.15 eV (120% of their mean size), with 0.68 eV the worst. PBEsol's are 39% and 136%, and RPBE's 30% and 98%. Always guessing the median measured value would err by 18% and 0.05 eV (44%), so both miss our marks. It was noticed afterwards that one measured descent probably counts from a trap at the step's brink. Counted so, r²SCAN+rVV10's median error falls to 0.10 eV (85%), which still misses. Real steps have kinks, at which descent can be easier."], "members": [{"member": "a B step (with a triangular microfacet) of Al(111)", "r²SCAN+rVV10": 0.054, "PBEsol": 0.024, "RPBE": 0.072}, {"member": "a close-packed step of Al(100)", "r²SCAN+rVV10": -0.121, "PBEsol": -0.108, "RPBE": 0.067}, {"member": "an A step (with a square microfacet) of Al(111)", "r²SCAN+rVV10": -0.066, "PBEsol": -0.068, "RPBE": -0.013}], "agreement": {"margin": 0.02, "all methods": {"on_each_member's_sign": {"agree": 1, "disagree": 1, "too_close_to_tell": 1}, "on_each_pair's_order": {"agree": 1, "disagree": 1, "too_close_to_tell": 1}}, "PBEsol against r²SCAN+rVV10": {"on_each_member's_sign": {"agree": 3, "disagree": 0}, "on_each_pair's_order": {"agree": 3, "disagree": 0}, "mean_difference": -0.00633, "mean_absolute_difference_as_percent_of_the_mean_size": 18.7, "mean_absolute_difference_in_changes_between_members_as_percent_of_their_mean_size": 24.6}, "RPBE against r²SCAN+rVV10": {"on_each_member's_sign": {"agree": 1, "disagree": 1, "too_close_to_tell": 1}, "on_each_pair's_order": {"agree": 1, "disagree": 1, "too_close_to_tell": 1}, "mean_difference": 0.0863, "mean_absolute_difference_as_percent_of_the_mean_size": 107.5, "mean_absolute_difference_in_changes_between_members_as_percent_of_their_mean_size": 97.1}}}, {"quantity": "energy at the step's foot, from the terrace, in eV", "methods_and_checks": ["Plane-wave PAW in the DFT code. Sites and paths were searched on a learned potential that was corrected to each member's first method, and were converged in every semilocal one, while any hybrid's values are single points. The steps lie only four to six rows apart, and wider terraces weren't tried. That, the slab's thinness and its k-mesh can each move a small value by a large part of itself. It is negative where the step's foot binds the adatom more strongly than the terrace does. It wasn't checked against measurements."], "members": [{"member": "a B step (with a triangular microfacet) of Al(111)", "r²SCAN+rVV10": -0.71, "PBEsol": -0.676, "RPBE": -0.474}, {"member": "a close-packed step of Al(100)", "r²SCAN+rVV10": -0.156, "PBEsol": -0.163, "RPBE": -0.102}, {"member": "an A step (with a square microfacet) of Al(111)", "r²SCAN+rVV10": -0.816, "PBEsol": -0.721, "RPBE": -0.507}], "agreement": {"margin": 0.02, "all methods": {"on_each_member's_sign": {"agree": 3, "disagree": 0}, "on_each_pair's_order": {"agree": 3, "disagree": 0}}, "PBEsol against r²SCAN+rVV10": {"on_each_member's_sign": {"agree": 3, "disagree": 0}, "on_each_pair's_order": {"agree": 3, "disagree": 0}, "mean_difference": 0.0407, "mean_absolute_difference_as_percent_of_the_mean_size": 8.1, "mean_absolute_difference_in_changes_between_members_as_percent_of_their_mean_size": 15.5}, "RPBE against r²SCAN+rVV10": {"on_each_member's_sign": {"agree": 3, "disagree": 0}, "on_each_pair's_order": {"agree": 3, "disagree": 0}, "mean_difference": 0.2, "mean_absolute_difference_as_percent_of_the_mean_size": 35.6, "mean_absolute_difference_in_changes_between_members_as_percent_of_their_mean_size": 38.6}}}, {"quantity": "adsorption energy at the step's foot, in eV", "methods_and_checks": ["Plane-wave PAW in the DFT code. Sites and paths were searched on a learned potential that was corrected to each member's first method, and were converged in every semilocal one, while any hybrid's values are single points. The steps lie only four to six rows apart, and wider terraces weren't tried. That, the slab's thinness and its k-mesh can each move a small value by a large part of itself. An adsorption energy is from the clean slab and the free atom, and is negative where the atom binds. Against 26 measured adsorption energies of metal atoms, nearly all on metals, r²SCAN+rVV10's median error is 26% (0.53 eV; always guessing the measured median gives 15%), and it binds too strongly in 21. That misses our mark of 10%."], "members": [{"member": "a B step (with a triangular microfacet) of Al(111)", "r²SCAN+rVV10": -1.529, "PBEsol": -1.493, "RPBE": -0.761}, {"member": "a close-packed step of Al(100)", "r²SCAN+rVV10": -1.555, "PBEsol": -1.497, "RPBE": -0.766}, {"member": "an A step (with a square microfacet) of Al(111)", "r²SCAN+rVV10": -1.684, "PBEsol": -1.607, "RPBE": -0.87}], "agreement": {"margin": 0.02, "all methods": {"on_each_member's_sign": {"agree": 3, "disagree": 0}, "on_each_pair's_order": {"agree": 2, "disagree": 0, "too_close_to_tell": 1}}, "PBEsol against r²SCAN+rVV10": {"on_each_member's_sign": {"agree": 3, "disagree": 0}, "on_each_pair's_order": {"agree": 2, "disagree": 0, "too_close_to_tell": 1}, "mean_difference": 0.057, "mean_absolute_difference_as_percent_of_the_mean_size": 3.6, "mean_absolute_difference_in_changes_between_members_as_percent_of_their_mean_size": 26.5}, "RPBE against r²SCAN+rVV10": {"on_each_member's_sign": {"agree": 3, "disagree": 0}, "on_each_pair's_order": {"agree": 2, "disagree": 0, "too_close_to_tell": 1}, "mean_difference": 0.79, "mean_absolute_difference_as_percent_of_the_mean_size": 49.7, "mean_absolute_difference_in_changes_between_members_as_percent_of_their_mean_size": 29.7}}}]}